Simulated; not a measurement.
{"formula": "CsCuMgS2", "space_group": "Cmme", "property": "relaxed structure and formation energy", "method": {"name": "r²SCAN+rVV10", "program": "dft"}, "notes": ["A learned potential took the relaxation's first steps, and DFT finished it. No distortion of lower symmetry was looked for, except any that an order of spins or orbitals brings, so the crystal may be unstable against one.", "The hull is built from a list of measured and predicted phases of these elements, in the same method. Most of those were relaxed by a learned potential and then loosely by DFT, which in a few left the potential's cell as it was.", "In our tests the cohesive energies of 22 transition metals missed by 0.4 eV per atom on average, and a compound carries its elements' errors in proportion.", "The formation energy is relative to bcc Cs, fcc Cu, hcp Mg and orthorhombic S₈.", "Our list of phases has no other structure of this formula, so none was compared.", "r²SCAN+rVV10 puts Cu's and Ag's filled d levels too high, so such a compound's gap is typically 0.6 to 1.1 eV too narrow, and can close."], "structure": {"cell": {"a": 6.215, "b": 14.093, "c": 5.776}, "sites": [["Cs", "4g", 0, 0.25, 0.2309], ["Cu", "4c", 0, 0, 0], ["Mg", "4b", 0.25, 0, 0.5], ["S", "8m", 0, 0.1008, 0.7215]], "relaxed_in": "r²SCAN+rVV10", "before_relaxation": {"source": "a calculated one, made by putting other elements into a structure from the Materials Project or the Crystallography Open Database and relaxing it with the learned potential PET-OMat", "space_group": "Cmme", "cell": {"a": 6.327, "b": 14.329, "c": 5.86}, "sites": [["Cs", "4g", 0, 0.25, 0.2349], ["Cu", "4c", 0, 0, 0], ["Mg", "4b", 0.25, 0, 0.5], ["S", "8m", 0, 0.0989, 0.7208]]}}, "values": {"formation_energy_eV_per_atom": -1.222, "energy_above_hull_meV_per_atom": 3, "cohesive_energy_eV_per_atom": 3.8, "band_gap_eV": 2.32, "gap_is_direct": true, "least_direct_gap_eV": 2.32, "density_g_per_cm3": 3.74, "volume_Å3_per_atom": 25.29, "magnetic_order": "none", "dimensions_of_bonding": 3, "is_polar": false, "nearest_neighbours_Å": {"Cu–S": 2.15, "Mg–S": 2.46, "Cs–S": 3.53}, "neighbours": {"Cs": "8 S (2 at 3.53, 2 at 3.62 and 4 at 3.76 Å) and 2 Cu at 3.77 Å [CsS₈ cube]", "Cu": "2 S at 2.15 Å (180° apart)", "Mg": "4 S at 2.46 Å [MgS₄ tetrahedron, angles 102 to 117°]", "S": "1 Cu at 2.15 Å, 2 Mg at 2.46 Å and 4 Cs (1 at 3.53, 1 at 3.62 and 2 at 3.76 Å)"}, "shortest_distances_of_other_pairs_Å": {"Cu–Cu": 3.11, "Mg–Mg": 3.11, "Cu–Mg": 3.28}, "lowest_mixture_of_other_formulas": [{"formula": "Cs2Mg3S4", "space_group": "Ibam", "share_of_atoms": 0.6, "formation_energy_eV_per_atom": -1.639, "structure_is_by_analogy": true}, {"formula": "CsCu2S2", "space_group": "I4/mmm", "share_of_atoms": 0.333, "formation_energy_eV_per_atom": -0.726, "structure_is_by_analogy": true}, {"formula": "Cu", "share_of_atoms": 0.067}], "energy_above_that_mixture_meV_per_atom": 3}, "notes_on_the_results": {"notes": ["Through its 4 S, Mg shares edges with 2 Mg. That count leaves out Cs and Cu.", "No moments survive from a start with parallel spins.", "The band gap is direct, at the zone-boundary point k = (0, 1, 0). Here k is in the reciprocal axes of the conventional cell."], "on_the_method": {"known_error": "On compounds with a large volume per atom in our tests, it missed measured formation enthalpies by 0.06 eV per atom and volumes by 1.7% on average. Its competing phases and elements may have used any of our builds. Put on one zero, their energies agreed within 0.13 meV per atom in nine of ten, but about one magnetic run in fifty ended in another state."}}, "run_times": {"relaxation_and_ground_state": ["The learned potential PET-MAD, first guess at the structure, which DFT may not use (10 atoms): 11 s on 4 vCPUs (Intel Xeon).", "r²SCAN+rVV10 single point, 2 runs (10 atoms): 14 s (36 k-points, spin-polarised) and 20 s (160 k-points) on 4 vCPUs (Intel Xeon).", "r²SCAN+rVV10 relaxation (10 atoms, 36 k-points, 5 steps): 18 s on 4 vCPUs (Intel Xeon).", "r²SCAN+rVV10 single point with band energies (10 atoms, 36 k-points, bands at 63 k-points): 8 s on 16 vCPUs (Intel Xeon).", "r²SCAN+rVV10 single point with band energies (10 atoms, 36 k-points, bands at 4 k-points): 8 s on 4 vCPUs (Intel Xeon).", "Together these used 6.9 vCPU-minutes."]}}